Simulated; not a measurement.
{"material": "amorphous Hf₀.₆Si₀.₄O₁.₂₂N₀.₅₂ on monolayer WSe₂", "family": "amorphous insulators on monolayer channels", "design": {"channel": "WSe2", "host": "Hf", "guest": "Si", "share": 0.4, "nitrogen": 0.3}, "what": "band alignment of amorphous Hf₀.₆Si₀.₄O₁.₂₂N₀.₅₂ and monolayer WSe₂, as the mean of 16 stacks", "method": "A stack is periodic, with one perfect trigonal prismatic sheet of 12 formula units between the two faces of a film of the insulator. The film was melted and quenched alone by the learned potential PET-MAD, with every mass set to 25 u, and four hydrogens on each face, which extra anions balance (two H₂O in an oxide). Restraints kept it within 21 Å, the anions apart, and each hydrogen on an anion near its face. That potential, with D3's dispersion, laid the sheet on the film and set the stack's height. Then r²SCAN+rVV10 relaxed its atoms for up to about eight steps at Γ, and r²SCAN at one other k-point lined up the sheet and the film's middle by the potentials at their atoms. The insulator's edges are medians over 6 cells of the glass alone, which PET-MAD quenched and r²SCAN relaxed. They are from PBE0 with 1/ε∞ of exact exchange, in one snapshot of PET-MAD's zero-point and 300 K vibrations. The sheet is cut from the 2H crystal, as r²SCAN+rVV10 relaxes that. Its edges are the free sheet's in HSE06, each moved as spin–orbit coupling moves r²SCAN's. The code is our DFT code, but for the crystal, the spin–orbit shifts and the glass's ε∞, which are VASP's. The optical permittivity is from r²SCAN in VASP.", "check_against_measurements": {"summary": "This method failed its check, against 20 barriers for holes by photoemission on MoS₂ and WS₂ of one or more layers. A change of insulator was 1.31 eV off (root mean square), where 0.5 was allowed and predicting no change gives 1.28. The values were 1.0 eV off, and the worst, one each of TiO₂ and ZnO, 2.5 eV. Three changes of channel on silica were 0.95 eV off, against 0.57. Six conduction edges by internal photoemission were from 0.4 eV too low to 1.4 eV too high. These figures are from before hydrogen was tethered to the anions in the melt. The channel's gap, which the barrier for electrons subtracts, is unchecked, as are the density, the permittivity and the bonds.", "properties": {}}, "caveats": ["The barriers rest on the dipoles of the film's faces, which the potential and the assumed amount of hydrogen set, and the standard errors leave that out. The potential feels no long-range field, and nothing keeps a film unpolarised. So a stack's barriers are for the film's middle, between faces whose own can differ by 2 eV. An insulator that is grown on a sheet may meet it quite differently, and its screening of the sheet's gap isn't included.", "A stack has a gap if r²SCAN gives it over 0.3 eV at its one k-point. The others are averaged in, and the mean is unsound if they are the majority.", "By our own rule, a cell is partly crystallised if its cations' strongest Bragg peak is over half a perfect crystal's. Glassy ones have 0.15 to 0.4 of it, and some lie between.", "The hybrid's gaps of these glasses can miss those of real films by about 2 eV either way. Silica's is 9.9 eV against a measured 8.9 (Afanas'ev and Stesmans, 2000).", "The quick quench leaves defects in some films, such as molecules of water, or silicon with under four anions."], "percent_of_stacks_with_a_gap": 100.0, "channel_gap_ev": 1.763, "values": {"electron_barrier_ev": 1.407, "hole_barrier_ev": 1.985, "insulator_gap_ev": 5.155, "density_g_cm3": 6.649, "optical_permittivity": 3.99}, "standard_errors_of_sampling": {"electron_barrier_ev": 0.15, "hole_barrier_ev": 0.124, "insulator_gap_ev": 0.133, "density_g_cm3": 0.112, "optical_permittivity": 0.035}, "standard_deviation_between_stacks_ev": 0.427, "with_the_glass_edges_from": {"r2scan": {"electron_barrier_ev": 0.804, "hole_barrier_ev": 1.183}, "hse06": {"electron_barrier_ev": 1.161, "hole_barrier_ev": 1.751}, "dielectric_dependent_pbe0_at_rest": {"electron_barrier_ev": 1.54, "hole_barrier_ev": 2.15}}, "partly_crystallised_but_counted_with_the_rest": {"stacks": "0 of 16", "cells_of_the_glass": "0 of 6"}, "estimate_for_four_sheets": {"how": "No such stack was calculated. Four free sheets' edges are placed by the potentials at their outermost sheet's atoms, in the monolayer's line-up. They are from a 6×6 k-mesh, which can widen the gap by about 0.1 eV.", "electron_barrier_ev": 1.523, "hole_barrier_ev": 2.042, "channel_gap_ev": 1.59}, "definitions": "The barrier for holes is the channel's valence edge less the insulator's, and that for electrons is the insulator's conduction edge less the channel's. By our own rule, the glass's valence edge passes over one filled level for every 20 anions, which in oxides usually puts it 0.2 to 0.7 eV under the highest, and with nitrogen can put it further. Its conduction edge passes over up to as many empty levels that are spread over fewer than ten atoms.", "run_times": ["r²SCAN and HSE06 on the channel in our DFT code, 2 runs (3 to 12 atoms): 24 to 45 s each on 16 vCPUs (AMD EPYC, Intel Xeon).", "melt, quench and vibrations of the glass with PET-MAD, 6 runs (110 atoms): 1,594 to 2,235 s each on 4 vCPUs (AMD EPYC).", "r²SCAN relaxation of the glass in our DFT code, 6 runs (110 atoms): 132 to 493 s each on 16 vCPUs (AMD EPYC, Intel Xeon).", "levels of the glass in our DFT code, once with HSE06 and twice with dielectric-dependent PBE0, 6 runs (110 atoms): 408 to 631 s each on 16 vCPUs (AMD EPYC, Intel Xeon).", "melt and quench of the film with PET-MAD, 16 runs (143 atoms): 850 to 3,036 s each on 4 vCPUs (AMD EPYC, Intel Xeon).", "relaxation of the sheet on the film with PET-MAD and D3, 16 runs (179 atoms): 401 to 699 s each on 4 vCPUs (AMD EPYC).", "r²SCAN+rVV10 relaxation of the stack in our DFT code, 16 runs (179 atoms): 106 to 358 s each on 16 vCPUs (AMD EPYC, Intel Xeon)."]}